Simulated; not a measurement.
{"formula": "Y2Ti2O7", "space_group": "Fd-3m", "property": "the optical frequencies, with the atoms that move in each", "method": {"name": "lattice dynamics at Γ, starting from the crystal as relaxed in r²SCAN+D4", "program": "our DFT code", "run_in": "r²SCAN+D4", "as_run": ["Our DFT code calculated the vibrations at Γ from displacements in r²SCAN+D4, for the relaxed crystal."], "in_general": "The harmonic frequencies at the zone centre of the primitive cell are calculated in the ground state's own method and magnetic order, for a metal or an insulator. They leave out the longitudinal shift, anharmonicity and the rest of the zone, so they can't show that a crystal is stable. Against 15 or more crystals' measurements, r²SCAN's and HSE06's highest frequency was typically 2 or 3% off, more if soft. Our DFT code gives the force constants, or VASP the forces on displaced atoms, from which our own scripts take them. The scripts impose the crystal's symmetry and the acoustic sum rule, and find the modes."}, "notes": ["Our DFT code calculated the vibrations at Γ from displacements in r²SCAN+D4, for the relaxed crystal."], "values": {"lowest_optical_vibration_at_Γ_in_cm⁻¹": 41, "highest_vibration_at_Γ_without_the_longitudinal_shift_in_cm⁻¹": 791}, "structure": {"origin_choice": 2, "cell": {"a": 10.073}, "sites": [["Y", "16c", 0, 0, 0], ["Ti", "16d", 0.5, 0.5, 0.5], ["O", "8a", 0.125, 0.125, 0.125], ["O", "48f", 0.4203, 0.125, 0.125]], "relaxed_in": "r²SCAN+D4", "starting_structure": "a measured one from the Crystallography Open Database"}, "notes_on_the_results": {"notes": ["Optical vibrations at Γ in cm⁻¹, each with the element that has the largest share of its kinetic energy: 41 (×3, 77% Y), 69 (×3, 77% Ti), 70 (×3, 79% Ti), 98 (×2, 93% Y), 132 (×3, 60% Y), 185 (×2, 79% O), 189 (×3, 57% O), 252 (×3, 78% O), 267 (×3, 100% O), 299 (×3, 100% O), 301 (49% O), 310 (×3, 100% O), 329 (×2, 100% O), 372 (×3, 59% Ti), 401 (50% Ti), 420 (43% O), 448 (×3, 100% O), 450 (×3, 86% O), 489 (×2, 73% Ti), 513 (100% O), 548 (×3, 70% O), 553 (×3, 100% O), 576 (×3, 100% O), 590 (×3, 100% O), 791 (×3, 100% O). In a polar crystal these are the transverse frequencies.", "Each element's frequency in cm⁻¹, if one of its atoms moved in every primitive cell, all in step, with the other atoms held, as a root mean square over sites and directions: Y 188, Ti 297 and O 450. The root mean square of all the frequencies at Γ, with the three acoustic ones as zero, is 389 cm⁻¹."]}, "run_times": {"this_calculation": ["Our DFT code, r²SCAN+D4 finite-difference Γ-point phonons with their ground state (22 atoms, 4×4×4 k-mesh): 48 s on 16 vCPUs (AMD EPYC)."]}}